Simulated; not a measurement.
{"formula": "NaPuO2", "space_group": "C2/c", "property": "Bader charges", "method": {"name": "r²SCAN+U (U = 1 eV on Pu), with Bader's analysis of the density", "program": "our DFT code", "known_error": "In our tests on over 100 crystals, our DFT code's and VASP's mean charges of an element differed by 0.01 e in the median, and by about 0.3 e at most, in perchlorates, where our DFT code's match a calculation with all the electrons."}, "notes": ["A Bader charge is not an oxidation state: in a salt it's usually smaller, and in an alloy it also counts how the atoms share the space.", "Our own script averages the atoms' charges, and gives any maximum of the density on a bond between two like atoms of a non-metal or metalloid to those atoms.", "The values leave out spin–orbit coupling.", "The remaining notes are on the crystal's structure and ground state.", "With spin–orbit coupling a gap in r²SCAN+U is usually too narrow, so it needn't be nearer the real one than the gap without.", "r²SCAN+U can choose the wrong magnetic order, or give one to a crystal that really has none."], "caution": "The crystal's structure or ground state is in some doubt; see the notes after the results.", "structure": {"cell": {"a": 6.798, "b": 13.663, "c": 6.195, "beta": 122.97}, "sites": [["Na", "4e", 0, 0.069, 0.25], ["Na", "4e", 0, 0.3059, 0.25], ["Pu", "4e", 0, 0.5573, 0.25], ["Pu", "4e", 0, 0.817, 0.25], ["O", "8f", 0.2298, 0.4376, 0.208], ["O", "8f", 0.2472, 0.1877, 0.2104]], "relaxed_in": "r²SCAN+U (U = 1 eV on Pu)", "starting_structure": "a calculated one from the Open Quantum Materials Database"}, "values": {"mean_charges_e": {"Na": 0.86, "Pu": 1.99, "O": -1.42}, "mean_basin_volumes_Å3": {"Na": 8.7, "Pu": 18.7, "O": 16.5}}, "ground_state": {"method": "r²SCAN+U", "program": "our DFT code", "energy_above_hull_meV_per_atom": 0, "magnetic_order": "ferromagnetic"}, "notes_on_the_results": {"notes": ["The remaining notes are on the crystal's structure and ground state.", "The ground state's moments on plutonium are the spins alone, without the orbital moments that spin–orbit coupling brings. The real moments on plutonium, and their order, may be quite different, or they may vanish.", "The gap depends on the magnetic order: on the k-points of the final runs in r²SCAN+U, an order with opposed spins at +2.2 meV per Pu has a gap about 0.4 eV wider than the given order's.", "An order of the f orbitals shifts atoms by up to 0.03 Å, which is averaged out in the structure that is given."]}, "run_times": {"this_property": ["Our DFT code, r²SCAN+U single point with Bader charges (16 atoms, 192 k-points, spin-polarised): 2.9 min on 16 vCPUs (Intel Xeon)."]}}